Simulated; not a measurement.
{"film": "amorphous In–Zn oxide (In:Zn = 2:1)", "defect": "an oxygen vacancy", "method": "Plane-wave PAW DFT in VASP 6.6.1, with the potentials In_d, Ga_d_GW, Zn, O and H, at 450 eV, in a periodic amorphous cell of about 72 metal atoms, made self-consistent at the one k-point (¼, ¼, ¼). Each run begins with a rough one in PBEsol, which in a charged cell gives a BRMIX warning, as it starts from neutral atoms. Every run is a single point at a structure that r²SCAN relaxed in our DFT code, in a cell that a learned potential had quenched. A defect's structure is a minimum from a search about one site. It needn't be the lowest there, nor its charge the stable one. The cell has one defect for about 100 O, and a uniform background cancels any charge. Its O are matched to the perfect film's by the least movement, which also names any vacant site, and a distance from the defect is from the nearest of that site and its H. The O K edge is the absorption of X-rays by one O's 1s electron, in the dipole approximation, as the mean of three polarisations. The cell is made self-consistent, without spin, with a whole 1s electron or half of one taken from that O and from the cell, in the meta-GGA r²SCAN or LAK. With that density held, the empty levels are found at four special k-points. A line's energy is its level, plus the cost in total energy of the whole hole in the same functional, plus one constant for each method, which puts crystalline ZnO's highest peak at 537.6 eV, the median of seven published spectra, which span 1.1 eV. Lines are Gaussians, 1 eV wide at half height, and there are no vibrations or excitations of a second electron. Everything is for 528 to 548 eV. The edge is where the cross-section first reaches 0.25 Mb, the mean energy is weighted by it, and a peak is a maximum that stands out by 3% of the highest. An initial-state shift is the depth of r²SCAN's 1s level with no hole, less the mean in the perfect cell. For that, the levels of the half of the atoms that lie furthest from the defect are aligned with the perfect cell's. The O is the hydroxyl's, or at a vacancy the one within 4 Å whose level the vacancy changes most, up or down. It's compared with the O at the same site of the perfect film. A film's spectrum would be the mean over all its O. In, Ga and Zn count as bonded to O within 2.65, 2.35 and 2.5 Å, and to H within 2.45, 2.2 and 2.25, and H to O within 1.3.", "film's_making": "The film is modelled by 8 cubic, periodic and stoichiometric cells of 168 atoms, with no surface and no hydrogen of their own. A learned potential cooled each from a melt, at 30 K/ps from 1,900 to 700 K, at no pressure. Most compositions were cooled more slowly, but those like this one then tend to crystallise. r²SCAN relaxed the cells to zero pressure, though a cube keeps a shear stress of about 1 GPa, and aged them: it put a vacancy (neutral, and +2) or a proton at each O, or a hydride beside each metal atom, relaxed, undid that and relaxed again, and kept any form that was over 0.04 eV lower with no O–O or metal–metal bond. A wider search can still find lower ones. A sputtered or ALD film isn't made so, and its structure may differ.", "known_errors": "At three sites in r²SCAN with a whole hole, a 3×3×3 mesh in place of the four k-points changed the cross-section by 1% on average, and moved the edge and peaks by at most 0.1 eV, though a faint peak can come or go. No larger cell was tried, and no second code has repeated a spectrum.", "lab_check": "Six measured peaks of crystalline β-Ga₂O₃, In₂O₃ and Mg(OH)₂ were compared with our nearest ones. On the scale that we had fixed beforehand, from the highest peaks of ZnO and MgO, r²SCAN's with a whole hole were 1.0 eV off on average, or 30% of the peaks' spacing, which misses our bar of 15%. That matched different peaks of MgO, so after seeing the spectra we set the scale here on ZnO alone. On it the miss is 0.5 eV (15%) with a whole hole in either functional, which is no fresh test. Half a hole does as well on the oxides, but gives no separate first peak in the hydroxide. The heights weren't checked, and we found no measured spectrum of a film like these or of a defect.", "series": "O K edges: oxygen vacancies in amorphous In–Zn oxide (In:Zn = 2:1)", "cell": {"name": "cell 3, site 156", "atoms_with_no_defect": "In48 Zn24 O96", "side_Å": 13.03, "film's_density_g/cm³": 6.48}, "charge": "0", "metals_about_the_vacant_site_in_the_perfect_film": "In3Zn", "atoms_within_4_Å_of_the_defect_or_described_below,_by_their_numbers_in_this_cell,_xyz_in_Å": "the vacant site: 0.00 0.00 0.00; In 44: 0.21 1.54 -0.71; In 21: 0.64 -0.14 2.10; Zn 69: -1.87 -1.35 0.43; In 31: 0.71 -1.40 -2.16; O 151: -0.79 -2.36 -0.96; O 99: 1.76 0.48 -2.30; O 154: -1.01 -1.64 2.22; O 135: -2.91 0.12 1.11; O 120: -1.15 2.94 0.29; O 111: -0.65 1.32 2.84; O 148: 2.40 1.15 2.03; O 144: 1.83 2.84 -0.60; Zn 66: -2.80 1.93 0.52; O 163: 2.21 -1.71 2.10; O 130: 2.25 -2.54 -1.27; O 158: -0.29 2.49 -2.63; O 157: -0.39 -0.28 -3.68; In 3: 3.31 1.49 -1.16; Zn 50: 2.32 -3.09 0.68", "about_this_form": ["In r²SCAN this form's highest filled level lies over the conduction edge or within 0.3 eV of it, so in a larger cell the band may take its electrons.", "The perfect film here is a lower form of the cell, to which the search for this defect led."], "O": "atom 151", "is": "the most changed O within 4 Å", "neighbours_(and_how_many_O_each_metal_has)": "Zn at 2.03 Å (4 O), In at 2.14 Å (5 O), In at 2.25 Å (6 O), In at 2.29 Å (6 O)", "from_the_defect_Å": 2.67, "in_the_perfect_film": "Zn at 2.09 Å (5 O), In at 2.13 Å (5 O), In at 2.18 Å (6 O), In at 2.19 Å (6 O)", "moved_from_there_Å": 0.14, "initial-state_shift_in_r²SCAN_eV": 0.29, "of_which_the_change_from_the_perfect_film_eV": 0.32, "absorption_in_the_perfect_film": {"cross-section_in_Mb_at_every_0.5_eV_from_528_eV": {"r²SCAN, whole hole": "0.00 0.00 0.00 0.00 0.01 0.03 0.10 0.21 0.38 0.61 0.79 0.87 0.85 0.80 0.77 0.83 0.86 0.76 0.66 0.69 0.72 0.68 0.65 0.63 0.60 0.54 0.46 0.44 0.45 0.43 0.38 0.34 0.31 0.29 0.29 0.30 0.31 0.34 0.34 0.33 0.33", "r²SCAN, half a hole": "0.00 0.00 0.00 0.01 0.03 0.08 0.15 0.26 0.42 0.64 0.84 0.86 0.82 0.80 0.85 0.95 0.98 0.88 0.83 0.84 0.85 0.84 0.84 0.81 0.78 0.68 0.60 0.59 0.58 0.53 0.47 0.42 0.38 0.36 0.34 0.34 0.38 0.39 0.38 0.37 0.36", "LAK, whole hole": "0.00 0.00 0.00 0.00 0.01 0.04 0.11 0.22 0.39 0.59 0.75 0.83 0.83 0.79 0.78 0.84 0.84 0.73 0.62 0.66 0.68 0.64 0.61 0.60 0.58 0.53 0.45 0.42 0.44 0.43 0.39 0.35 0.31 0.28 0.29 0.29 0.31 0.34 0.34 0.33 0.33"}, "peaks_in_eV_(and_Mb)": {"r²SCAN, whole hole": "533.6 (0.87), 535.8 (0.86), 537.9 (0.72)", "r²SCAN, half a hole": "533.3 (0.87), 535.8 (0.99), 546.5 (0.39)", "LAK, whole hole": "533.7 (0.84), 535.8 (0.85), 537.9 (0.68)"}, "edge_eV": {"r²SCAN, whole hole": 531.63, "r²SCAN, half a hole": 531.46, "LAK, whole hole": 531.61}, "mean_energy_eV": {"r²SCAN, whole hole": 538.33, "r²SCAN, half a hole": 538.49, "LAK, whole hole": 538.34}}, "absorption_with_the_defect": {"cross-section_in_Mb_at_every_0.5_eV_from_528_eV": {"r²SCAN, whole hole": "0.00 0.00 0.00 0.00 0.01 0.05 0.11 0.20 0.41 0.70 0.95 1.01 0.95 0.91 0.90 0.88 0.79 0.65 0.62 0.70 0.69 0.59 0.52 0.50 0.48 0.43 0.36 0.35 0.36 0.36 0.34 0.33 0.32 0.31 0.31 0.30 0.29 0.31 0.33 0.36 0.38", "r²SCAN, half a hole": "0.00 0.00 0.00 0.02 0.06 0.10 0.15 0.27 0.47 0.76 1.03 1.02 0.94 0.97 1.06 1.06 0.94 0.82 0.87 0.91 0.83 0.75 0.70 0.67 0.62 0.51 0.44 0.45 0.45 0.43 0.41 0.40 0.38 0.37 0.35 0.33 0.34 0.36 0.39 0.40 0.39", "LAK, whole hole": "0.00 0.00 0.00 0.00 0.02 0.06 0.11 0.21 0.41 0.70 0.93 0.97 0.91 0.89 0.90 0.88 0.76 0.62 0.59 0.67 0.65 0.55 0.49 0.47 0.47 0.42 0.36 0.33 0.35 0.36 0.34 0.33 0.32 0.30 0.30 0.29 0.29 0.31 0.32 0.35 0.37"}, "peaks_in_eV_(and_Mb)": {"r²SCAN, whole hole": "533.4 (1.01), 537.7 (0.72)", "r²SCAN, half a hole": "533.2 (1.06), 535.2 (1.08), 537.4 (0.91)", "LAK, whole hole": "533.3 (0.97), 537.7 (0.69)"}, "edge_eV": {"r²SCAN, whole hole": 531.65, "r²SCAN, half a hole": 531.45, "LAK, whole hole": 531.62}, "mean_energy_eV": {"r²SCAN, whole hole": 538.04, "r²SCAN, half a hole": 538.1, "LAK, whole hole": 538.03}}, "change_from_the_perfect_film_eV": {"edge": {"r²SCAN, whole hole": 0.02, "r²SCAN, half a hole": -0.01, "LAK, whole hole": 0.01}, "mean energy": {"r²SCAN, whole hole": -0.3, "r²SCAN, half a hole": -0.39, "LAK, whole hole": -0.31}}, "run_times": ["r²SCAN ground state, with core levels and field gradients, in VASP, 2 runs (167 to 168 atoms): 726 to 869 s each on 16 vCPUs (AMD EPYC, Intel Xeon).", "r²SCAN single point with a core hole, and its absorption at that density, in VASP, 2 runs (167 to 168 atoms): 2,640 to 4,377 s each on 16 vCPUs (AMD EPYC, Intel Xeon).", "r²SCAN single point with half a core hole, and its absorption at that density, in VASP, 2 runs (167 to 168 atoms): 2,184 to 2,305 s each on 16 vCPUs (AMD EPYC).", "LAK single point with a core hole, and its absorption at that density, in VASP, 2 runs (167 to 168 atoms): 2,607 to 2,890 s each on 16 vCPUs (AMD EPYC, Intel Xeon).", "LAK ground state, with core levels and field gradients, in VASP, 2 runs (167 to 168 atoms): 603 to 863 s each on 16 vCPUs (AMD EPYC, Intel Xeon)."]}